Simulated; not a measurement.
{"formula": "LaAuBi", "space_group": "P6_3/mmc", "property": "Mössbauer parameters", "of": {"nucleus": "197Au"}, "method": {"name": "r²SCAN+rVV10", "program": "dft", "known_error": "Those of linear gold(I) were 11 to 38% too small, and those of square-planar gold(III) up to 1.9 mm/s off, most of all where the measured one is near zero."}, "notes": ["Spin–orbit coupling is left out, which can move the gradients at and beside Au and Bi. In our tests it moved some heavy elements' by next to nothing, and Bi's in Bi₂Se₃ by over half.", "The line was fitted to shifts from −1.47 to +2.45 mm/s, so one outside that range may be further off."], "structure": {"cell": {"a": 4.763, "c": 17.158}, "sites": [["La", "2a", 0, 0, 0], ["La", "2b", 0, 0, 0.25], ["Au", "4f", "1/3", "2/3", 0.1662], ["Bi", "4f", "1/3", "2/3", 0.6091]], "relaxed_in": "r²SCAN+rVV10", "starting_structure": "a guess, made by putting other elements into another crystal's structure, and relaxing or resizing it with learned potentials"}, "values": {"sites": {"Au": {"isomer_shift_mm_per_s": null, "quadrupole_splitting_mm_per_s": -1.28, "Vzz_1e21_V_per_m2": -12.0, "asymmetry": 0, "Vzz_axis": "along c (towards a neighbouring Au)"}}}, "ground_state": {"method": "r²SCAN+rVV10", "program": "dft", "energy_above_hull_meV_per_atom": 30, "magnetic_order": "none"}, "notes_on_the_results": {"notes": ["The parameters are for atoms at rest. Velocities are for the γ ray of 77.3 keV. The splitting has the sign of eQVzz, for the ground level's tabulated quadrupole moment Q of +547 mb (Stone, IAEA, INDC(NDS)-0833, 2021).", "At Au the isomer shift comes out as +3.49 mm/s.", "By Löwdin's projections in the DFT code, Au's d orbitals hold 9.63 electrons, and dxy + dx²−y² − (dxz + dyz)/2 − dz² is −0.05, with z along the axis of Vzz. These counts move charge from anions to cations, so they compare only between sites with like neighbours, and to about 0.03 electron. A positive imbalance makes Vzz more positive, but uneven p orbitals, which aren't counted, often outweigh it.", "The isomer shift is against a source in Pt, from the density at the nucleus by a straight line that is fitted to the measured shifts of 12 sites. It misses those by nearly a fifth of their range, so the shift isn't given as a value."]}, "run_times": {"this_property": ["r²SCAN+rVV10 single point with electric field gradients (12 atoms, 784 k-points): 99 s on 4 vCPUs (Intel Xeon).", "r²SCAN+rVV10 single point with electric field gradients on a coarser k-mesh as a check (12 atoms, 363 k-points): 46 s on 4 vCPUs (Intel Xeon).", "r²SCAN+rVV10 single point (12 atoms, 363 k-points): 16 s on 16 vCPUs (AMD EPYC).", "Together these used 14 vCPU-minutes."]}}